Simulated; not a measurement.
{"formula": "K2CdSnCl6", "space_group": "R3", "property": "effective masses", "method": {"name": "r²SCAN+rVV10 without spin–orbit coupling or phonons, as the bare bands' conductivity masses, averaged over each edge's carriers at 300 K", "program": "The DFT code and BoltzTraP2 26.3.1", "known_error": "In our tests against HSE06 with spin–orbit coupling, r²SCAN's mean masses were 8% off for the electrons of 12 semiconductors and 13% off for the holes of nine, which were mostly too light."}, "notes": ["A carrier's mass is the harmonic mean over directions.", "The distance to the next band is the least at one k-point, among the states within 0.1 eV of the edge.", "Spin–orbit coupling on its heavy atoms can change the masses markedly.", "Coordinates of k are in the reciprocal axes of the conventional cell.", "The remaining notes are on the crystal's structure and ground state.", "The gap of a halide in r²SCAN+rVV10 is typically 25 to 35% too narrow, by our tests."], "structure": {"cell": {"a": 7.456, "c": 18.014}, "sites": [["K", "3a", 0, 0, 0], ["K", "3a", 0, 0, 0.5002], ["Cd", "3a", 0, 0, 0.7273], ["Sn", "3a", 0, 0, 0.2281], ["Cl", "9b", 0.0051, 0.4121, 0.4692], ["Cl", "9b", 0.0863, 0.7304, 0.3059]], "relaxed_in": "r²SCAN+rVV10", "starting_structure": "a calculated one from the Alexandria database"}, "values": {"electron_mass_mₑ": 0.49, "electron_masses_by_direction_mₑ": {"in the ab plane": 0.5, "along c": 0.49}, "electron_density_of_states_mass_mₑ": 1.0, "effective_density_of_conduction_states_at_300_K_per_cm3": 2.6e+19, "conduction_bottom_at": "zone-boundary point k = (0.5, 0, 0.5)", "distance_to_the_next_conduction_band_eV": 1.5, "hole_mass_mₑ": 1.1, "hole_masses_by_direction_mₑ": {"in the ab plane": 1.1, "along c": 1.0}, "hole_density_of_states_mass_mₑ": 3.3, "effective_density_of_valence_states_at_300_K_per_cm3": 1.5e+20, "valence_top_at": "zone-boundary point k = (0, 0.5, 1)", "distance_to_the_next_valence_band_eV": 1.7}, "ground_state": {"method": "r²SCAN+rVV10", "program": "dft", "energy_above_hull_meV_per_atom": 46, "magnetic_order": "none"}, "run_times": {"this_property": ["r²SCAN+rVV10 single point with band energies, 2 runs (10 atoms, 3×3×3 k-mesh, bands at 40 k-points): 17 to 27 s each on 4 vCPUs (Intel Xeon).", "r²SCAN+rVV10 single point with band energies, 4 runs (10 atoms, 3×3×3 k-mesh): from 17 s to 34 s (both of those: bands at 320 k-points) on 16 vCPUs (Intel Xeon), summing to 92 s.", "BoltzTraP2, band interpolation and Boltzmann transport (10 atoms, 2 bands, 569 irreducible k-points): 12 s on 4 vCPUs (Intel Xeon).", "Together these used 28 vCPU-minutes."]}}